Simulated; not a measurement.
{"formula": "KInSbH", "space_group": "R3m", "property": "spin–orbit splittings at the band edges", "method": {"name": "r²SCAN with spin–orbit coupling", "program": "dft", "known_error": "In our tests on 11 semiconductors with no atom heavier than tellurium, r²SCAN's split-off energies were typically 5% under the measured ones (in Carrier and Wei, arXiv:cond-mat/0403409), while its gaps are usually too narrow, and its spin splittings have had only one test against measurement (Sakano et al., arXiv:1205.3005)."}, "notes": ["The bands, and so the gap, were made self-consistent with spin–orbit coupling, with no atom moved.", "Coordinates of k are in the reciprocal axes of the conventional cell.", "The remaining notes are on the crystal's structure and ground state.", "The gap in r²SCAN+rVV10 is typically 20 to 30% too narrow, by our tests.", "With spin–orbit coupling a gap in r²SCAN+rVV10 is usually too narrow, so it needn't be nearer the real one than the gap without."], "structure": {"cell": {"a": 4.543, "c": 19.223}, "sites": [["K", "3a", 0, 0, 0], ["In", "3a", 0, 0, 0.4807], ["Sb", "3a", 0, 0, 0.2019], ["H", "3a", 0, 0, 0.386]], "relaxed_in": "r²SCAN+rVV10", "starting_structure": "a calculated one from the Alexandria database"}, "values": {"r²SCAN_gap_without_the_coupling_eV": 1.28, "r²SCAN_gap_with_the_coupling_eV": 1.06, "valence_top_at": "Γ", "conduction_bottom_at": "zone-boundary point k = (0, 0, 1.5)", "valence_spin_splitting_meV": 0, "valence_spin_splitting_coefficient_α_eV_Å": "under 0.05", "conduction_spin_splitting_meV": 0, "conduction_spin_splitting_coefficient_α_eV_Å": 0.37}, "ground_state": {"method": "r²SCAN+rVV10", "program": "dft", "energy_above_hull_meV_per_atom": 24, "magnetic_order": "none"}, "notes_on_the_results": {"notes": ["Without the coupling, neither edge is a threefold level that lies clear of the other bands, so no split-off energy is given.", "Spins at the valence edge: the band's two branches lie within 1 meV of each other. Near Γ they have no splitting that is linear in k, or one with a coefficient under 0.05 eV Å.", "Spins at the conduction edge: the band's two branches lie within 1 meV of each other. Near the zone-boundary point k = (0, 0, 1.5) they part by 2αk, with a linear coefficient α of 0.37 eV Å across [0 0 1] and next to nothing along it. The spins circle round the point at right angles to k, in Rashba's pattern. Their component along any one axis makes up at most 50% of their squared length, with each direction of k weighted by its splitting squared. Rashba's pattern makes up 100% of the spins' squared length, with the same weights.", "The remaining notes are on the crystal's structure and ground state.", "The crystal lies 24 meV per atom above another structure of this formula, one from our own calculations in space group P3m1."]}, "run_times": {"this_property": ["r²SCAN single point, 2 runs (4 atoms): 6 s (108 k-points) and 7 s (320 k-points) on 4 vCPUs (Intel Xeon).", "r²SCAN single point with band energies, 2 runs (4 atoms, 108 k-points): 4 s (bands at 14 k-points) and 7 s (bands at 68 k-points) on 4 vCPUs (Intel Xeon).", "r²SCAN+SOC single point with band energies (4 atoms, 108 k-points, with a search for the band edges over many further k-points): 12 s on 16 vCPUs (Intel Xeon).", "Together these used 4.8 vCPU-minutes."]}}